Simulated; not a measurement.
{"material": "amorphous Al₅₇La₃₄Lu₉ oxynitride with 17% N", "family": "amorphous high-κ oxides", "design": {"base": "Al", "second": "Lu", "second_percent": 9, "third": "La", "third_percent": 34, "fourth": null, "fourth_percent": 0, "nitrogen": 17}, "nominal_atomic_percent": {"Al": 23.92, "La": 14.27, "Lu": 3.78, "N": 9.86, "O": 48.16}, "method": "One cell of this glass, which learned potentials quenched from the melt and DFT then relaxed. One cell's values scatter about the glass's. Springs kept the hot anions from pairing. So fast a quench leaves more disorder than a real glass has, and the composition may really crystallise or unmix. VASP then calculated the cells in r²SCAN+rVV10 at one k-point, without spin. A cell counts as relaxed if no force is over 0.15 eV/Å. A learned potential proposes how the ions follow a strain or a field, and directions in which it slides are pinned. That can leave one cell's modulus a fifth too high. The moduli are Voigt's averages, an upper bound. Neighbours are counted within 1.32 times the cation's usual distance to its three nearest anions, and their means are over the cations. The mean bond length averages each kind of bond's median. The formation energy is from the elements' crystals and molecules, whose runs had their own cutoff and k-meshes, with no correction. The electrons' responses are plain r²SCAN's. The spectrum is of independent electrons on a finer mesh, with the empty bands raised by HSE06's shift. Tauc's line is fitted where α is 30,000 to 200,000 per cm, and no gap is given where it ends well below the cells' lowest transitions. The index is at 633 nm, from ε∞ in a finite field, with that spectrum's dispersion.", "check_against_measurements": {"summary": "Against measurements on dense films and bulk glasses of oxides and oxynitrides, this method's mean error, and its root-mean-square error in a change, were: density 1% low and 5% (45 cases); Young's modulus 18% low and 21% (29 cases); index 1% high and 3% (34 cases); dielectric constant κ 3% low and 37% (76 cases); Tauc gap 13% low and 23% (31 cases, and 1 with no value). Over amorphous materials of all sorts, they were 1% high and 2% for 50 bond lengths, and 1% high and 13% for 53 coordination numbers. No formation energy or thermal conductivity was compared.", "properties": {"density": {"bar": "met", "least_change_taken_as_resolved": "12%"}, "Young's modulus": {"bar": "missed, with an error in a change of 21% (23% among films), against a bar of 11% and 64% for predicting no change", "least_change_taken_as_resolved": "26%"}, "refractive index": {"bar": "missed, with an error in a change of 4.1% among films, against a bar of 3.5% and 19% for predicting no change", "least_change_taken_as_resolved": "7%"}, "dielectric constant κ": {"bar": "missed, with an error in a change of 37% (45% among films), against a bar of 15% and 90% for predicting no change", "least_change_taken_as_resolved": "57%"}, "Tauc gap": {"bar": "missed, with an error in a change of 23%, against a bar of 9% and 39% for predicting no change", "least_change_taken_as_resolved": "26%"}, "mean bond length": {"bar": "missed, with an error in a change of 2.7% among films, against a bar of 2% and 22% for predicting no change", "least_change_taken_as_resolved": "4%"}, "mean coordination number": {"bar": "missed, with an error in a change of 13% (15% among films), against a bar of 10% and 69% for predicting no change", "least_change_taken_as_resolved": "17%"}}}, "known_limit": "In the comparison with measurements, five of nine films with much La or Zr had a calculated κ of 1.6 to 1.8 times the measured one, though two of LaLuO₃ had a third too little. So a rise in κ that comes from adding either may not be real.", "atoms_in_the_cell": {"Al": 24, "La": 15, "Lu": 3, "N": 10, "O": 48}, "density_g_per_cm3": 4.816, "youngs_modulus_gpa": 97.703, "mean_coordination": 5.048, "mean_bond_length_angstrom": 2.152, "formation_energy_ev_per_atom": -3.076, "static_dielectric_constant": 13.476, "refractive_index": 1.929, "tauc_gap_ev": 3.944, "bulk_modulus_gpa": 72.413, "shear_modulus_gpa": 38.311, "electronic_dielectric_constant": 3.601, "hse06_gap_between_levels_at_gamma_ev": 3.918, "failures": [], "structure_from_the_learned_potential": {"cubic_cell_side_angstrom": 11.237, "positions_angstrom": {"Al": [[4.158, 2.102, 5.301], [9.566, 4.695, 10.423], [10.114, 0.777, 3.974], [3.773, 8.794, 8.649], [7.236, 10.086, 1.691], [1.645, 11.224, 5.4], [0.686, 5.126, 1.202], [2.783, 6.655, 2.008], [0.05, 10.737, 2.206], [2.624, 4.964, 4.903], [6.957, 8.843, 4.703], [6.961, 9.007, 8.119], [8.056, 7.4, 10.556], [6.936, 1.451, 3.458], [2.602, 5.802, 8.089], [3.95, 2.21, 0.099], [11.199, 8.9, 4.876], [5.006, 3.974, 7.375], [1.178, 3.556, 9.816], [10.744, 5.527, 4.137], [7.823, 3.635, 8.251], [8.925, 3.014, 5.487], [11.075, 1.192, 7.575], [0.08, 9.875, 7.76]], "La": [[8.982, 7.304, 6.637], [1.969, 9.294, 0.411], [0.048, 4.216, 7.061], [4.172, 10.646, 2.919], [5.815, 7.359, 2.193], [4.763, 3.878, 2.508], [0.328, 7.108, 9.886], [7.823, 0.583, 7.135], [3.333, 8.064, 5.305], [1.62, 2.228, 2.818], [8.7, 3.743, 2.272], [2.872, 1.022, 8.52], [9.835, 7.784, 1.877], [4.955, 5.638, 10.232], [9.451, 10.593, 10.457]], "Lu": [[5.643, 10.338, 10.431], [6.921, 5.088, 5.065], [6.881, 2.16, 11.005]], "N": [[7.458, 9.408, 6.395], [1.099, 5.178, 8.862], [10.888, 9.606, 0.907], [9.313, 4.743, 5.013], [10.838, 8.565, 6.624], [1.177, 11.225, 7.135], [9.549, 6.442, 10.977], [0.754, 2.4, 8.495], [8.575, 1.693, 4.278], [1.277, 6.848, 0.913]], "O": [[5.0, 4.829, 5.841], [4.925, 1.101, 10.37], [5.578, 9.556, 1.159], [2.499, 2.586, 10.497], [9.94, 2.177, 6.645], [3.01, 7.252, 9.031], [6.314, 4.463, 8.523], [3.194, 6.098, 3.685], [7.764, 2.045, 8.987], [0.464, 1.14, 4.68], [8.126, 7.835, 8.816], [8.44, 3.636, 0.007], [6.857, 2.439, 1.995], [6.772, 5.062, 2.976], [4.457, 2.273, 7.032], [8.159, 8.909, 0.319], [5.125, 3.531, 0.136], [3.303, 8.386, 2.216], [9.942, 11.136, 8.111], [3.458, 10.068, 9.865], [7.51, 3.31, 6.51], [9.292, 4.565, 8.633], [3.158, 3.321, 4.491], [11.217, 4.13, 11.087], [1.794, 11.018, 2.094], [3.564, 9.365, 7.058], [10.591, 5.227, 2.394], [6.63, 6.706, 0.038], [0.881, 4.639, 4.742], [2.453, 5.991, 6.358], [6.556, 11.074, 3.056], [5.49, 8.548, 8.986], [0.348, 9.409, 9.434], [3.223, 0.638, 4.899], [5.609, 2.132, 4.361], [5.247, 8.863, 4.212], [3.777, 1.732, 1.79], [7.268, 7.098, 5.01], [10.572, 1.141, 2.269], [10.42, 10.198, 3.778], [4.227, 5.968, 1.223], [7.751, 8.841, 2.981], [2.031, 4.237, 1.86], [7.252, 10.523, 8.995], [10.752, 7.322, 4.158], [1.61, 9.567, 4.703], [3.762, 4.574, 8.435], [7.496, 0.161, 0.429]]}}, "structure_relaxed_by_dft": {"cubic_cell_side_angstrom": 11.282, "positions_angstrom": {"Al": [[4.172, 2.108, 5.315], [9.593, 4.727, 10.467], [10.159, 0.777, 3.952], [3.79, 8.801, 8.679], [7.27, 10.122, 1.696], [1.659, 11.261, 5.434], [0.689, 5.117, 1.223], [2.799, 6.68, 2.033], [0.065, 10.776, 2.175], [2.616, 4.984, 4.928], [6.989, 8.879, 4.725], [6.982, 9.065, 8.139], [8.077, 7.443, 10.604], [6.974, 1.466, 3.472], [2.611, 5.828, 8.126], [3.947, 2.218, 0.112], [11.228, 8.956, 4.851], [5.006, 3.976, 7.418], [1.186, 3.588, 9.849], [10.775, 5.552, 4.156], [7.843, 3.622, 8.294], [8.98, 3.017, 5.506], [11.156, 1.214, 7.593], [0.1, 9.935, 7.786]], "La": [[9.042, 7.378, 6.687], [2.006, 9.308, 0.418], [0.024, 4.252, 7.094], [4.222, 10.711, 2.942], [5.828, 7.4, 2.18], [4.763, 3.898, 2.536], [0.34, 7.129, 9.983], [7.894, 0.584, 7.161], [3.333, 8.091, 5.291], [1.641, 2.19, 2.844], [8.684, 3.833, 2.271], [2.905, 1.051, 8.565], [9.882, 7.834, 1.881], [4.964, 5.628, 10.282], [9.464, 10.6, 10.468]], "Lu": [[5.659, 10.375, 10.464], [6.98, 5.118, 5.11], [6.905, 2.162, 11.065]], "N": [[7.474, 9.494, 6.417], [1.091, 5.22, 8.894], [10.938, 9.635, 0.87], [9.342, 4.76, 5.028], [10.826, 8.693, 6.601], [1.218, 0.001, 7.186], [9.567, 6.476, 11.037], [0.794, 2.441, 8.5], [8.627, 1.72, 4.268], [1.284, 6.852, 0.95]], "O": [[5.05, 4.822, 5.884], [4.923, 1.103, 10.427], [5.595, 9.619, 1.17], [2.487, 2.586, 10.548], [10.005, 2.182, 6.664], [3.048, 7.255, 9.099], [6.316, 4.423, 8.575], [3.196, 6.102, 3.699], [7.797, 2.033, 9.041], [0.459, 1.102, 4.701], [8.179, 7.935, 8.876], [8.462, 3.672, 0.008], [6.875, 2.466, 2.013], [6.753, 5.128, 3.004], [4.448, 2.28, 7.054], [8.171, 8.94, 0.347], [5.123, 3.539, 0.15], [3.333, 8.404, 2.231], [10.027, 11.204, 8.158], [3.464, 10.079, 9.891], [7.571, 3.293, 6.549], [9.298, 4.579, 8.685], [3.162, 3.341, 4.531], [11.257, 4.169, 11.112], [1.82, 11.03, 2.073], [3.565, 9.337, 7.074], [10.641, 5.225, 2.417], [6.635, 6.749, 0.007], [0.869, 4.691, 4.797], [2.5, 6.012, 6.391], [6.61, 11.126, 3.053], [5.516, 8.594, 9.004], [0.346, 9.39, 9.436], [3.22, 0.654, 4.896], [5.62, 2.109, 4.368], [5.278, 8.89, 4.225], [3.792, 1.734, 1.804], [7.318, 7.147, 5.069], [10.671, 1.146, 2.262], [10.461, 10.232, 3.733], [4.235, 5.984, 1.235], [7.77, 8.858, 2.99], [2.023, 4.21, 1.884], [7.272, 10.578, 9.019], [10.801, 7.352, 4.162], [1.602, 9.612, 4.719], [3.754, 4.58, 8.473], [7.545, 0.152, 0.425]]}}, "run_times": ["melt and quench on the learned potential PET-MAD-S 1.6 (with VASP's single points, to correct its pressure), 6 runs (98 to 100 atoms): 7,310 to 9,673 s each on 4 vCPUs (AMD EPYC).", "r²SCAN+rVV10 relaxation in VASP, 6 runs (98 to 100 atoms): 1,185 to 2,424 s each on 16 vCPUs (AMD EPYC, Intel Xeon).", "r²SCAN response to a field in VASP, 4 runs (100 atoms): 2,470 to 4,573 s each on 16 vCPUs (AMD EPYC).", "r²SCAN+rVV10 force constants in VASP, 4 runs (100 atoms): 830 to 1,691 s each on 16 vCPUs (AMD EPYC, Intel Xeon).", "r²SCAN+rVV10 elastic constants in VASP, 6 runs (98 to 100 atoms): 1,178 to 3,973 s each on 16 vCPUs (AMD EPYC, Intel Xeon).", "HSE06 levels in VASP, 4 runs (100 atoms): 282 to 778 s each on 16 vCPUs (AMD EPYC, Intel Xeon).", "r²SCAN optical spectrum in VASP, 4 runs (100 atoms): 1,001 to 2,593 s each on 16 vCPUs (AMD EPYC, Intel Xeon)."]}